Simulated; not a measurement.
{"material": "amorphous Hf₃₅Mg₃₀Al₂₆Ti₉ oxide", "family": "amorphous high-κ oxides", "design": {"base": "Hf", "second": "Mg", "second_percent": 30, "third": "Al", "third_percent": 26, "fourth": "Ti", "fourth_percent": 9, "nitrogen": 0}, "nominal_atomic_percent": {"Al": 10.12, "Hf": 13.62, "Mg": 11.67, "O": 61.09, "Ti": 3.5}, "method": "One cell of this glass, which learned potentials quenched from the melt and DFT then relaxed. One cell's values scatter about the glass's. Springs kept the hot anions from pairing. So fast a quench leaves more disorder than a real glass has, and the composition may really crystallise or unmix. VASP then calculated the cells in r²SCAN+rVV10 at one k-point, without spin. A cell counts as relaxed if no force is over 0.15 eV/Å. A learned potential proposes how the ions follow a strain or a field, and directions in which it slides are pinned. That can leave one cell's modulus a fifth too high. The moduli are Voigt's averages, an upper bound. Neighbours are counted within 1.32 times the cation's usual distance to its three nearest anions, and their means are over the cations. The mean bond length averages each kind of bond's median. The formation energy is from the elements' crystals and molecules, whose runs had their own cutoff and k-meshes, with no correction. The electrons' responses are plain r²SCAN's. The spectrum is of independent electrons on a finer mesh, with the empty bands raised by HSE06's shift. Tauc's line is fitted where α is 30,000 to 200,000 per cm, and no gap is given where it ends well below the cells' lowest transitions. The index is at 633 nm, from ε∞ in a finite field, with that spectrum's dispersion.", "check_against_measurements": {"summary": "Against measurements on dense films and bulk glasses of oxides and oxynitrides, this method's mean error, and its root-mean-square error in a change, were: density 1% low and 5% (45 cases); Young's modulus 18% low and 21% (29 cases); index 1% high and 3% (34 cases); dielectric constant κ 3% low and 37% (76 cases); Tauc gap 13% low and 23% (31 cases, and 1 with no value). Over amorphous materials of all sorts, they were 1% high and 2% for 50 bond lengths, and 1% high and 13% for 53 coordination numbers. No formation energy or thermal conductivity was compared.", "properties": {"density": {"bar": "met", "least_change_taken_as_resolved": "12%"}, "Young's modulus": {"bar": "missed, with an error in a change of 21% (23% among films), against a bar of 11% and 64% for predicting no change", "least_change_taken_as_resolved": "26%"}, "refractive index": {"bar": "missed, with an error in a change of 4.1% among films, against a bar of 3.5% and 19% for predicting no change", "least_change_taken_as_resolved": "7%"}, "dielectric constant κ": {"bar": "missed, with an error in a change of 37% (45% among films), against a bar of 15% and 90% for predicting no change", "least_change_taken_as_resolved": "57%"}, "Tauc gap": {"bar": "missed, with an error in a change of 23%, against a bar of 9% and 39% for predicting no change", "least_change_taken_as_resolved": "26%"}, "mean bond length": {"bar": "missed, with an error in a change of 2.7% among films, against a bar of 2% and 22% for predicting no change", "least_change_taken_as_resolved": "4%"}, "mean coordination number": {"bar": "missed, with an error in a change of 13% (15% among films), against a bar of 10% and 69% for predicting no change", "least_change_taken_as_resolved": "17%"}}}, "atoms_in_the_cell": {"Al": 10, "Hf": 14, "Mg": 12, "O": 61, "Ti": 3}, "density_g_per_cm3": 6.012, "youngs_modulus_gpa": 146.817, "mean_coordination": 5.333, "mean_bond_length_angstrom": 1.997, "formation_energy_ev_per_atom": -3.374, "static_dielectric_constant": 14.622, "refractive_index": 1.907, "tauc_gap_ev": 5.178, "bulk_modulus_gpa": 116.598, "shear_modulus_gpa": 56.9, "electronic_dielectric_constant": 3.548, "hse06_gap_between_levels_at_gamma_ev": 5.057, "failures": [], "structure_from_the_learned_potential": {"cubic_cell_side_angstrom": 10.512, "positions_angstrom": {"Al": [[9.317, 6.822, 4.087], [3.317, 1.565, 1.537], [5.191, 9.798, 8.781], [8.612, 4.017, 3.323], [3.566, 2.061, 5.162], [4.752, 8.638, 1.258], [0.994, 6.706, 6.348], [3.364, 9.897, 3.643], [9.337, 8.271, 1.508], [9.874, 5.424, 1.204]], "Hf": [[0.874, 1.861, 3.1], [6.573, 8.65, 3.775], [5.893, 2.681, 10.102], [2.661, 4.455, 0.08], [3.966, 6.728, 4.838], [10.028, 3.19, 9.213], [9.209, 6.918, 8.676], [8.525, 0.474, 8.038], [6.138, 1.899, 2.991], [6.195, 5.491, 1.624], [6.537, 7.825, 7.0], [2.754, 1.623, 8.754], [1.766, 7.07, 2.257], [3.927, 4.576, 7.182]], "Mg": [[6.35, 4.921, 4.925], [3.716, 9.586, 6.555], [0.939, 9.292, 4.875], [2.909, 7.312, 8.463], [0.772, 1.82, 6.248], [1.1, 4.563, 4.314], [8.601, 0.797, 4.484], [6.843, 5.113, 8.343], [1.881, 9.638, 0.727], [3.84, 4.105, 3.097], [6.979, 8.472, 10.261], [9.056, 4.838, 6.4]], "O": [[8.191, 5.064, 1.944], [6.118, 7.518, 1.309], [6.885, 9.573, 8.265], [5.704, 6.573, 3.717], [0.509, 8.639, 1.78], [5.338, 9.607, 10.469], [4.073, 2.092, 3.368], [9.711, 2.176, 7.418], [7.007, 1.694, 8.707], [9.445, 1.248, 9.828], [4.272, 0.511, 7.989], [2.33, 0.302, 2.5], [7.11, 7.05, 8.97], [9.532, 9.169, 8.306], [0.425, 5.073, 6.015], [3.058, 2.741, 6.898], [5.563, 6.032, 6.686], [8.41, 5.35, 4.527], [4.832, 9.49, 2.8], [1.264, 0.574, 7.795], [8.33, 6.686, 6.894], [9.865, 0.888, 2.206], [8.441, 7.959, 3.018], [6.466, 4.544, 10.34], [4.557, 8.364, 7.982], [5.953, 4.013, 3.025], [7.53, 8.644, 5.449], [10.425, 6.162, 2.821], [3.318, 5.469, 8.949], [7.374, 3.861, 6.378], [2.576, 5.715, 3.579], [0.618, 7.074, 8.044], [4.256, 4.586, 5.112], [7.362, 2.043, 1.114], [2.632, 0.774, 0.045], [2.212, 2.978, 1.759], [9.295, 6.936, 0.299], [7.735, 0.921, 6.281], [2.796, 6.373, 6.496], [5.041, 1.679, 1.188], [7.1, 0.084, 3.371], [5.378, 2.056, 5.451], [9.047, 4.858, 8.547], [1.867, 2.699, 4.694], [9.959, 3.826, 0.522], [4.146, 5.057, 1.325], [5.51, 3.591, 8.017], [3.127, 8.088, 1.175], [1.278, 5.785, 0.745], [0.022, 7.587, 5.1], [1.471, 3.278, 9.176], [2.57, 8.312, 3.936], [0.107, 0.607, 4.732], [7.888, 2.534, 3.853], [4.973, 8.479, 5.369], [1.841, 8.779, 6.585], [3.175, 0.283, 5.137], [3.898, 2.944, 9.854], [1.94, 8.852, 9.416], [10.297, 3.507, 3.338], [8.366, 9.508, 0.675]], "Ti": [[8.672, 0.821, 0.926], [0.903, 9.261, 8.08], [6.549, 2.346, 6.782]]}}, "structure_relaxed_by_dft": {"cubic_cell_side_angstrom": 10.491, "positions_angstrom": {"Al": [[9.286, 6.818, 4.1], [3.309, 1.56, 1.532], [5.184, 9.784, 8.755], [8.589, 4.008, 3.316], [3.561, 2.064, 5.147], [4.742, 8.631, 1.253], [0.991, 6.689, 6.341], [3.356, 9.882, 3.637], [9.312, 8.259, 1.502], [9.864, 5.412, 1.211]], "Hf": [[0.876, 1.868, 3.08], [6.556, 8.632, 3.754], [5.882, 2.67, 10.079], [2.654, 4.441, 0.081], [3.965, 6.706, 4.839], [9.995, 3.178, 9.196], [9.19, 6.902, 8.658], [8.515, 0.464, 8.021], [6.121, 1.882, 2.985], [6.18, 5.487, 1.637], [6.525, 7.811, 6.974], [2.739, 1.621, 8.735], [1.761, 7.058, 2.264], [3.919, 4.562, 7.173]], "Mg": [[6.335, 4.9, 4.914], [3.715, 9.57, 6.536], [0.946, 9.286, 4.869], [2.908, 7.298, 8.45], [0.775, 1.842, 6.23], [1.094, 4.566, 4.304], [8.587, 0.799, 4.482], [6.828, 5.1, 8.359], [1.863, 9.617, 0.731], [3.829, 4.094, 3.086], [6.967, 8.456, 10.24], [9.027, 4.806, 6.398]], "O": [[8.175, 5.057, 1.94], [6.118, 7.522, 1.324], [6.875, 9.557, 8.23], [5.686, 6.549, 3.695], [0.501, 8.628, 1.792], [5.33, 9.589, 10.439], [4.056, 2.076, 3.347], [9.684, 2.199, 7.38], [7.013, 1.691, 8.69], [9.435, 1.236, 9.799], [4.276, 0.529, 7.966], [2.319, 0.297, 2.495], [7.087, 7.037, 8.952], [9.506, 9.132, 8.297], [0.414, 5.059, 6.01], [3.05, 2.726, 6.877], [5.53, 6.019, 6.648], [8.382, 5.337, 4.523], [4.824, 9.487, 2.793], [1.239, 0.574, 7.78], [8.311, 6.666, 6.879], [9.86, 0.883, 2.186], [8.418, 7.938, 3.008], [6.448, 4.532, 10.332], [4.548, 8.352, 7.958], [5.936, 3.995, 3.022], [7.531, 8.615, 5.427], [10.406, 6.152, 2.833], [3.325, 5.461, 8.934], [7.336, 3.85, 6.365], [2.58, 5.697, 3.575], [0.623, 7.049, 8.038], [4.243, 4.547, 5.102], [7.345, 2.048, 1.114], [2.607, 0.776, 0.046], [2.213, 2.98, 1.745], [9.28, 6.923, 0.297], [7.718, 0.915, 6.268], [2.786, 6.353, 6.484], [5.028, 1.666, 1.178], [7.103, 0.079, 3.356], [5.374, 2.028, 5.417], [9.005, 4.835, 8.532], [1.871, 2.706, 4.674], [9.957, 3.812, 0.531], [4.137, 5.055, 1.323], [5.499, 3.579, 8.01], [3.121, 8.071, 1.174], [1.272, 5.774, 0.749], [0.025, 7.583, 5.102], [1.465, 3.276, 9.143], [2.577, 8.29, 3.933], [0.112, 0.619, 4.725], [7.869, 2.526, 3.847], [4.972, 8.468, 5.355], [1.85, 8.755, 6.577], [3.156, 0.285, 5.132], [3.887, 2.932, 9.834], [1.951, 8.844, 9.395], [10.273, 3.503, 3.334], [8.352, 9.494, 0.661]], "Ti": [[8.653, 0.825, 0.923], [0.901, 9.239, 8.063], [6.53, 2.328, 6.762]]}}, "run_times": ["melt and quench on the learned potential PET-MAD-S 1.6 (with VASP's single points, to correct its pressure), 6 runs (98 to 100 atoms): 3,566 to 4,137 s each on 4 vCPUs (Intel Xeon).", "r²SCAN+rVV10 relaxation in VASP, 6 runs (98 to 100 atoms): 395 to 705 s each on 16 vCPUs (AMD EPYC, Intel Xeon).", "r²SCAN response to a field in VASP, 4 runs (98 to 100 atoms): 922 to 1,753 s each on 16 vCPUs (AMD EPYC, Intel Xeon).", "r²SCAN+rVV10 force constants in VASP, 4 runs (98 to 100 atoms): 589 to 823 s each on 16 vCPUs (AMD EPYC).", "r²SCAN+rVV10 elastic constants in VASP, 6 runs (98 to 100 atoms): 779 to 1,487 s each on 16 vCPUs (AMD EPYC, Intel Xeon).", "HSE06 levels in VASP, 4 runs (98 to 100 atoms): 120 to 173 s each on 16 vCPUs (AMD EPYC, Intel Xeon).", "r²SCAN optical spectrum in VASP, 4 runs (98 to 100 atoms): 463 to 935 s each on 16 vCPUs (AMD EPYC, Intel Xeon)."]}